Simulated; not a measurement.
{"fragment": "Ni(CO)3", "formula": "NiC3O3", "face": "δ-Ni₂Si(100)", "about": "Part of a network of reactions for the thermal atomic layer deposition of Ni2Si on itself. The slab was cut from the crystal at rev-vdW-DF2's lattice (a = 5.016, b = 3.715, c = 7.040 Å), and is 6.9 Å thick, with its lowest 44% of atoms held and Ni outermost. In rev-vdW-DF2 it had the lowest surface energy, by only 1 to 3%, of 57 endings of 9 low-index faces that aren't polar, each in its smallest cell, at chemical potentials midway between those of the film's equilibria with its two neighbouring solids. In rev-vdW-DF2's tests of this slab with Cl, CO and an adatom, a finer k-mesh than the energies' moved an energy of adsorption by up to 0.007 eV (0.5%), a wider cell (where the site was the same) by 0.009 eV (0.7%), and more held layers by 0.07 eV (5.0%), where the percentages are of those energies' mean size. The film is taken to be this form of the crystal, though it may grow in another, or be amorphous.", "method": "Plane-wave PAW DFT. rev-vdW-DF2 made the structures and vibrations, from starts that learned potentials proposed, and r²SCAN+rVV10, optB88-vdW and RPBE are single points on those structures. optB88-vdW is close kin to rev-vdW-DF2, so their agreement shows little, and RPBE has no dispersion, so it binds large fragments too weakly. A star marks what is adsorbed. Each fragment is alone in its cell on a clean face, where a film that grows is crowded and rough. Energies are electronic, with no zero-point energy unless they say so. The slab is Ni48Si24, with its lowest 32 atoms held, in a cell of 1.05 nm² by 22.5 Å, with a dipole correction. Its k-mesh is 2×2 shifted for structures and 3×3 for energies, which are extrapolated from a Gaussian smearing of 0.2 eV. Each energy had a search for lower electronic states. rev-vdW-DF2's also tested for a magnet, and the other methods have spin only where it found one. Free molecules and solids were relaxed in rev-vdW-DF2 too, in cells and meshes of their own, and each method has one cutoff for them and the slab. Atoms count as bonded within 1.22 times the sum of their covalent radii plus 0.1 Å, and hollows of different stacking aren't told apart. Wavenumbers are with the slab held still, so by the reduced mass the stretch of a bond to one of its atoms is too low, by up to about half where that atom is much the lighter.", "search": "The learned potential PET-MAD relaxed 112 starts, which were made by docking it at random sites. It then tried 96 changes to the lowest. Another learned potential relaxed 144 more starts. DFT relaxed 5 of the proposed structures.", "known_errors": ["Against 9 binding energies of H, O and small molecules on Ru, Rh and Ir, derived from measurements, the mean absolute error was 0.33 eV (29% of the mean size) in rev-vdW-DF2, 0.49 (43%) in r²SCAN+rVV10, 0.33 (29%) in optB88-vdW and 0.29 (25%) in RPBE. In rev-vdW-DF2, all of them were too strong. RPBE's error is mostly that of NH₃ and two alkanes, which it binds too weakly or not at all. In rev-vdW-DF2, 7 differences between them of over 0.2 eV (0.61 on average) were 25% off, and 100% had the right sign. So rev-vdW-DF2 missed our pass mark (0.2 eV and 25%, with differences under 50% off and 85% right in sign). Trends between faces are barely tested. No measured case had a halogen, a precursor or a large ligand, or was on Mo or a compound.", "In all 26 whole reactions that were checked against tabulated enthalpies (of metal halides, carbonyls and RuO₄), all four methods put the way from the gaseous precursor to the film too far uphill, by a mean 1.6 to 1.9 eV a molecule (47% to 57% of the mean size). Their spread doesn't show this error, and how it's shared among the steps is unknown.", "A random 75 early fragments were searched again, about three times as hard and from another seed. In rev-vdW-DF2 that found a state over 0.1 eV lower (3% of a mean formation energy) in 6 of them, by at most 0.8 eV. The larger ones among them had had about 50 to 65 starts on PET-MAD, where later ones have 112."], "first_starts_that_became_something_else_on_PET-MAD": {"Ni(CO)* + 2 CO*": 44, "Ni(CO)2* + CO*": 12}, "formation_energy_eV": {"reaction": "Ni(solid) + 3 CH4(g) + 3 H2O(g) → Ni(CO)3* + 9 H2(g)", "rev-vdW-DF2": 3.32, "r²SCAN+rVV10": 3.91, "optB88-vdW": 3.12, "RPBE": 4.37, "range": "1.25 eV, 34% of their mean size (0.79 eV without RPBE)", "signs": "agree"}, "in_rev-vdW-DF2": {"bonded": "Ni to 3 Ni and 1 Si; C to 1 Ni (×3)", "bonds_to_the_slab_Å": {"Ni1–Si(s)": [2.27], "Ni1–Ni(s)": [2.45, 2.48, 2.53], "C2–Ni(s)": [1.81], "C4–Ni(s)": [1.84], "C6–Ni(s)": [1.8]}, "own_bonds_Å": {"Ni1–C2": 2.02, "C2–O3": 1.17, "Ni1–C4": 1.96, "C4–O5": 1.17, "Ni1–C6": 2.11, "C6–O7": 1.16}, "bader_charge_e": -0.58, "bader_charges_e": {"Ni1": 0.23, "C2": 0.77, "O3": -1.06, "C4": 0.78, "O5": -1.06, "C6": 0.82, "O7": -1.07}, "work_function_eV": {"clean": 4.95, "with_it": 5.56}, "d_band_centre_of_the_bonded_atoms_when_clean_eV": -1.43, "largest_move_of_a_slab_atom_Å": 0.54, "wavenumbers_cm-1": "44 52 60 95 105 134 150 211 221 269 277 334 370 374 382 397 403 409 1862 1890 1936", "poses_and_their_eV_above_it_on_the_structures_mesh": [["Ni to 3 Ni and 1 Si; C to 1 Ni (×3)", 0.0], ["Ni to 2 Ni and 1 Si; C to 1 Ni (×2)", 0.01], ["Ni to 4 Ni and 1 Si; C to 1 Ni (×2)", 0.41]], "structure_Å": "Ni1 0.00 0.00 1.10; C2 0.60 -1.79 1.83; O3 0.78 -1.95 2.97; C4 0.25 1.90 1.49; O5 0.55 2.31 2.54; C6 -1.98 -0.13 1.82; O7 -2.22 -0.36 2.94; Si(s) 0.14 -0.02 -1.17; Ni(s) -0.28 2.11 -0.27; Ni(s) -2.21 0.27 0.09; Ni(s) 0.58 -2.18 0.07"}, "run_times": ["a search for a fragment's poses with the learned potential PET-MAD (79 atoms): 1,179 s on 16 vCPUs (AMD EPYC).", "relaxations with a learned potential, and not DFT (79 atoms): 22 s on one shared H100.", "rev-vdW-DF2 relaxation of a slab, 6 runs (72 to 79 atoms): 23 to 326 s each on 16 vCPUs (AMD EPYC, Intel Xeon).", "rev-vdW-DF2 single point on a slab, with a search for lower electronic states, 4 runs (72 to 79 atoms): 21 to 345 s each on 16 vCPUs (AMD EPYC).", "r²SCAN+rVV10 single point on a slab, with a search for lower electronic states, 2 runs (72 to 79 atoms): 89 to 169 s each on 16 vCPUs (AMD EPYC).", "optB88-vdW single point on a slab, with a search for lower electronic states, 2 runs (72 to 79 atoms): 32 to 74 s each on 16 vCPUs (AMD EPYC).", "RPBE single point on a slab, with a search for lower electronic states, 2 runs (72 to 79 atoms): 26 to 67 s each on 16 vCPUs (AMD EPYC).", "rev-vdW-DF2 force constants of an adsorbate by finite differences in the DFT code, 2 runs (79 atoms): 303 to 304 s each on 16 vCPUs (AMD EPYC)."]}